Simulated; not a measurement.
{"formula": "Sc5Co4Rh", "space_group": "P4/mmm", "property": "magnetocrystalline anisotropy and orbital moments", "method": {"name": "r²SCAN with spin–orbit coupling, in the projected form, by second variation, summed by tetrahedra", "program": "dft", "known_error": "On 20 ferromagnetic metals in our tests, given their measured structures and orders, it had the measured easy direction for 16 and the anisotropy constant within a factor of two for 10, but another order can reverse its sign. r²SCAN has no unique form for spins that can tilt. On 60 random magnets with small cells, in the DFT code but with smearing, older PAW data and coarser k-meshes, the spin–orbit part in its multicollinear form, which we trust less, differed from the projected form's by a median of 21%, and had the other sign for 6. In the projected form, second variation came within 10% of self-consistent runs for 56 of the 58 of those that had both."}, "notes": ["The anisotropy is for 0 K, and includes the dipolar energy. We haven't tested the orbital moments against measurements.", "The remaining notes are on the crystal's structure and ground state.", "r²SCAN puts the magnetic metals Cr, Fe and Co too low in energy beside many of their compounds, so one that has been made can seem unstable, most of all where that element is among its competing phases.", "r²SCAN can give a metal moments that are too large, or that the real one lacks, and can choose the wrong order."], "caution": "The crystal's structure or ground state is in some doubt; see the notes after the results.", "structure": {"cell": {"a": 3.173, "c": 15.578}, "sites": [["Sc", "1a", 0, 0, 0], ["Sc", "2g", 0, 0, 0.1981], ["Sc", "2g", 0, 0, 0.3958], ["Co", "2h", 0.5, 0.5, 0.099], ["Co", "2h", 0.5, 0.5, 0.2972], ["Rh", "1d", 0.5, 0.5, 0.5]], "relaxed_in": "r²SCAN", "starting_structure": "a calculated one from the Alexandria database"}, "values": {"anisotropy_constant_MJ_per_m3": -0.4, "anisotropy_energy_meV_per_magnetic_atom": -0.099, "easy_plane_at_right_angles_to": "c", "direction_is_clear_of_the_k_point_error": true, "orbital_moments_μB": {"spins along c": {"Sc3": -0.007, "Co1": 0.042, "Co2": 0.041}, "spins along a": {"Sc3": -0.006, "Co1": 0.047, "Co2": 0.043}}}, "ground_state": {"method": "r²SCAN", "program": "dft", "energy_above_hull_meV_per_atom": 1, "magnetic_order": "antiferromagnetic"}, "notes_on_the_results": {"notes": ["In the calculated order, spins are opposed in all of the Co1–Co1 pairs at 3.09 Å and in all of the Co1–Co2 pairs at 3.09 Å. An element's sites are numbered as they come in the structure. The real crystal's pattern can be another.", "Spin–orbit coupling is added to the collinear state by second variation. In r²SCAN the spin moments within atomic spheres are Sc3 ±0.17, Co1 ±1.24, Co2 ±1.19 μB.", "The spins lie in the plane at right angles to c. Along c they cost 0.099 meV per magnetic atom more, so K = −0.40 MJ/m³, to within about 0.01 from the k-points and how they are summed.", "In meV per magnetic atom, the energy along a less that along c is made of −0.090 from spin–orbit coupling in second variation with smearing, −0.002 from removing the smearing and −0.006 from the dipolar fields between the atoms (without a sample's shape). Half the change in each element's spin–orbit energy is Sc +0.015, Co −0.098, Rh −0.006. That splits what two elements cause together equally between them, and would add up to the first part if second order were exact.", "Orbital moments are means over a site's atoms, projected on orthogonalised (Löwdin) atomic orbitals, in second variation, and positive where parallel to the atom's spin.", "The dipolar part is summed over the spin density of the run without spin–orbit coupling. It leaves out each atom's field on itself, taking an atom to be all the points that lie nearest to it. With touching spheres as the atoms, it would be −0.004 meV per magnetic atom, in place of −0.006.", "In its projected form, r²SCAN sees the spin density only along the direction that is being tested, so a tilt of the spins away from that direction has no exchange field.", "The finest k-mesh has 7,776 points. The directions' energies are summed on it by tetrahedra, which have no smearing but converge more slowly with the k-mesh. The density, the spin and orbital moments and the elements' shares have a Gaussian smearing of 0.1 eV. The PAW data and the cutoff, of 561 eV, are the defaults of the DFT code.", "The remaining notes are on the crystal's structure and ground state.", "Against the structure on which the magnetic orders were first compared, the lowest one's relaxation strains the crystal by up to 1.6%."]}, "run_times": {"this_property": ["r²SCAN single point (10 atoms, 288 k-points, spin-polarised): 79 s on 4 vCPUs (Intel Xeon).", "NumPy and SciPy, dipolar sum over the spin density: 11 s on 4 vCPUs (Intel Xeon).", "r²SCAN single point with force-theorem magnetic anisotropy, continued from the converged state, 2 runs (10 atoms, 288 k-points, spin-polarised): 12 min (2,304-point k-mesh for the non-self-consistent bands) and 31 min (7,776-point k-mesh for the non-self-consistent bands) on 4 vCPUs (Intel Xeon).", "Together these used 3.0 vCPU-hours."]}}